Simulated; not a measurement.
{"formula": "Y3ScO6", "space_group": "Ia-3", "property": "point defect", "of": {"defect": "interstitial Y"}, "method": {"name": "HSE06 supercell at one k-point, with the atoms held where r²SCAN left them after a search in PBEsol, and corrected for its size", "program": "VASP 6.6.1, with our DFT code for the band gap and the permittivities, and pydefect 0.10.1 for the correction", "known_error": "This sort of defect wasn't checked systematically, but donors' levels deeper than 0.1 eV were 0.3 eV from measured ones on average, and anion vacancies' 0.5 eV."}, "notes": ["Charges from +3 to +1 were calculated, in a supercell of 80 atoms whose images lie 10.4 Å apart. There, at one mean-value k-point, away from Γ, VASP relaxed eight defect structures with PBEsol, and then, with r²SCAN, the best at each charge that the defect held. A relaxation stops, often at its first step in the second functional, once it is predicted to gain under 4 meV more in the first or 8 meV in the second, and that gain is counted. One that runs out of steps may have up to 50 meV left. The size correction (after Kumagai and Oba) uses a static permittivity of 14.5.", "Each charge's spin was chosen at a k-point that splits degenerate levels, and in PBEsol unless another came close there, so a higher one may be the true one. Only its likeliest places were calculated, so a lower one may have been missed. Only the nearest neighbours are listed, so longer bonds may be left out.", "The remaining notes are on the crystal's structure and ground state.", "The gap in r²SCAN is typically 20 to 30% too narrow, by our tests."], "caution": "Some of these results are doubtful; see the notes after them.", "values": {"host_band_gap_eV": 5.37, "stable_charges": [3, 2, 1, 0], "further_charges_may_be_stable": true, "transition_levels": [{"charges": "+3/+2", "above_valence_band_eV": 3.47, "below_conduction_band_eV": 1.9}, {"charges": "+2/+1", "above_valence_band_eV": 4.38, "below_conduction_band_eV": 0.98}, {"charges": "+1/0", "above_valence_band_eV": null, "below_conduction_band_eV": null}]}, "structure": {"cell": {"a": 10.421}, "sites": [["Y", "24d", 0.2856, 0, 0.25], ["Sc", "8a", 0, 0, 0], ["O", "48e", 0.0921, 0.1357, 0.6277]], "relaxed_in": "r²SCAN", "starting_structure": "an ordered model of a disordered alloy, made by putting other elements into a structure from the Materials Project or the Crystallography Open Database and relaxing it with the learned potential PET-OMat"}, "ground_state": {"method": "r²SCAN", "program": "our DFT code", "energy_above_hull_meV_per_atom": 29, "magnetic_order": "none"}, "notes_on_the_results": {"notes": ["VASP then ran HSE06 on three of the defect's structures and on the perfect cell, with the atoms held. Those are the states that were stable in r²SCAN or might become so, and the hybrid hasn't tested any other charge. The valence-band top is the perfect cell's highest level, moved by r²SCAN's step from its k-point to the true top, and the gap of 5.4 eV is HSE06's by our DFT code.", "As the Fermi level rises through the gap, the defect's charge goes from +3 to +2, then +1, then 0. (+3/+2) lies 3.47 eV above the valence-band top and 1.90 eV below the conduction-band bottom. (+2/+1) lies 4.38 eV above the valence-band top and 0.98 eV below the conduction-band bottom. (+1/0) isn't settled: at a charge of 0, its electron might trap itself in so polar a crystal, and no distortion that would trap it was calculated. It isn't known whether the defect can turn negative.", "Counting from the valence-band top, the study from r²SCAN's energies, in the same gap, has (+3/+2) at 3.43 eV; (+2/+1) at 4.31 eV; (+1/0) not settled.", "At a charge of +3, it has 6 O at 2.20 to 2.31 Å. At a charge of +2, with one unpaired electron and 63% of the atoms' spin on one Sc, it has 6 O at 2.20 to 2.42 Å, and one Sc atom has moved 0.9 Å away from it. At a charge of +1, it has 6 O at 2.22 to 2.48 Å, and one Sc atom has moved 1.0 Å away from it.", "HSE06 often makes so wide a gap too narrow, by a few tenths of an eV or, in the widest, by over 2 eV, so levels may lie further from one edge or both than is given, and one just inside the true gap may be missed.", "The remaining notes are on the crystal's structure and ground state.", "The crystal lies 29 meV per atom above another structure of this formula, one built by analogy with a form of Ho₃ScO₆, in space group R-3."]}, "run_times": {"this_property": ["Our DFT code, r²SCAN single point (40 atoms, 3×3×3 k-mesh): 14 s on 4 vCPUs (Intel Xeon).", "Our DFT code, HSE06 single point with band energies (40 atoms, 2×2×2 k-mesh, bands at 1 k-point): 62 s on 16 vCPUs (AMD EPYC).", "Our DFT code, r²SCAN single point with band energies (40 atoms, 32 k-points, bands at 4 k-points): 19 s on 4 vCPUs (Intel Xeon).", "Our DFT code, r²SCAN DFPT Γ-point phonons, permittivity and Born charges with their ground state (40 atoms, 3×3×3 k-mesh, further k-points of its own for the field's response): 97 s on 16 vCPUs (AMD EPYC).", "pydefect, finite-size charge corrections, 14 runs: 2 to 3 s each on 4 vCPUs, summing to 32 s.", "Its runs, timed or not, include those on the perfect crystal, and the semilocal search for the defect's structures."]}}